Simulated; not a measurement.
{"formula": "Ag2CuSbTe4", "space_group": "I-42m", "property": "Mössbauer parameters", "of": {"nucleus": "121Sb"}, "method": {"name": "r²SCAN+rVV10", "program": "dft", "known_error": "In our tests its isomer shifts missed 16 measured ones by 0.5 mm/s on average, and its quadrupole couplings missed 83 measured ones of various elements, three of them Sb's, by 10% in the median."}, "notes": ["The parameters are for atoms at rest. Velocities are for the γ ray of 37.13 keV. The coupling is eQVzz, for the ground level's tabulated quadrupole moment Q of −543 mb (Stone, IAEA, INDC(NDS)-0833, 2021).", "The isomer shift is against InSb, from the density at the nucleus by a straight line that is fitted to the measured shifts of 16 sites. In our tests that line put InSb itself at +0.47 mm/s, and not at zero. How well it ranks similar crystals hasn't been tested.", "Spin–orbit coupling is left out, which can move the gradients at and beside Sb and Te. In our tests it moved some heavy elements' by next to nothing, and Bi's in Bi₂Se₃ by over half."], "caution": "Some of these results are doubtful; see the notes after them.", "structure": {"cell": {"a": 6.198, "c": 12.793}, "sites": [["Ag", "4d", 0, 0.5, 0.25], ["Cu", "2a", 0, 0, 0], ["Sb", "2b", 0, 0, 0.5], ["Te", "8i", 0.2304, 0.2304, 0.1226]], "relaxed_in": "r²SCAN+rVV10", "starting_structure": "a calculated one from the Alexandria database"}, "values": {"sites": {"Sb": {"isomer_shift_mm_per_s": -2.44, "quadrupole_coupling_mm_per_s": 0.11, "Vzz_1e21_V_per_m2": -0.24, "asymmetry": 0, "Vzz_axis": "along c"}}}, "ground_state": {"method": "r²SCAN+rVV10", "program": "dft", "energy_above_hull_meV_per_atom": 78, "magnetic_order": "none"}, "notes_on_the_results": {"notes": ["At Sb, a coarser mesh of k-points changes the quadrupole coupling by 0.01 mm/s.", "By Löwdin's projections, Sb's valence shell holds 1.72 s and 2.83 p electrons, of which the p orbital along the axis of Vzz holds 0.95 electrons, and the two across it 0.94 each on average. These counts move charge from anions to cations, so they compare only between sites with like neighbours, and to about 0.03 electron. In our tests an imbalance of under 0.2 electron followed the gradient poorly. In a few test crystals an s electron was worth about −19 mm/s of shift, and a p electron +1."]}, "run_times": {"this_property": ["r²SCAN+rVV10 single point with electric field gradients, 2 runs (8 atoms): 16 s (1,600 k-points) and 17 s (864 k-points) on 16 vCPUs (AMD EPYC).", "r²SCAN+rVV10 single point (8 atoms, 392 k-points): 35 s on 4 vCPUs (AMD EPYC).", "Together these used 11 vCPU-minutes."]}}